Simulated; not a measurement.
{"formula": "Nb2Ni3Cu", "space_group": "P6_3/mmc", "property": "magnetic ground state among collinear orders", "method": {"name": "r²SCAN", "program": "dft", "known_error": "On metals of V to Ni other than oxides and halides in our tests, it told rightly whether a magnet has a net moment or is an antiferromagnet in 82 of 96, made strong magnets' net moments 14% too large on average, and gave moments to 13 of 22 that have no magnetic order. Its competing phases and elements may have used any of our builds. Put on one zero, their energies agreed within 0.13 meV per atom in nine of ten, but about one magnetic run in fifty ended in another state."}, "notes": ["The moments are spins alone, and a site's is that within a sphere whose radius is about 0.4 of its atom's shortest bond.", "The polarisation is averaged over about 0.1 eV.", "Moments that are too large can reverse the polarisation's sign, as they do in iron.", "In our tests r²SCAN made most magnetic metals' net moments too large, a few by over half. A weak moment can be several times too large, and even a large one may not be real."], "caution": "Some of these results are doubtful; see the notes after them.", "values": {"magnetic_order": "ferromagnetic", "kind_of_order_is_decided_in_this_method": true, "net_moment_μB_per_formula_unit": 2.66, "magnetisation_T": 0.4, "site_moments_μB": {"Nb": 0.56, "Ni": 0.42, "Cu": 0.05}, "spin_polarisation_at_fermi_level_percent": 4, "list_of_orders": [{"order": "parallel spins", "energy_meV_per_magnetic_atom": 0}, {"order": "spins opposed in none of the Nb–Ni pairs at 2.77 Å, 1/4 of the Nb–Nb pairs at 2.94 Å and all of the Ni–Ni pairs at 4.79 Å (0.4 μB on Nb and 0.2 μB on only 1/3 of the Ni)", "energy_meV_per_magnetic_atom": 16.5}, {"order": "spins opposed in all of the Nb–Ni pairs at 2.77 Å, 3/4 of the Nb–Nb pairs at 2.94 Å and all of the Ni–Ni pairs at 4.79 Å (0.2 μB on Nb and 0.1 μB on Ni)", "energy_meV_per_magnetic_atom": 18.5}]}, "structure": {"cell": {"a": 4.812, "c": 7.763}, "sites": [["Nb", "4f", "1/3", "2/3", 0.0604], ["Ni", "6h", 0.8311, 0.6622, 0.25], ["Cu", "2a", 0, 0, 0]], "relaxed_in": "r²SCAN", "starting_structure": "a calculated one from the Alexandria database"}, "ground_state": {"method": "r²SCAN", "program": "dft", "energy_above_hull_meV_per_atom": 69}, "notes_on_the_results": {"notes": ["By their coarse meshes of k-points, the list's energies can be several meV off.", "This is the lowest state found from 11 collinear starts. The list's distances and energies, per Nb or Ni atom, are from rougher runs with fewer k-points, on the structure relaxed from parallel spins. With the two compared states relaxed and with the full k-points, the best other state (spins opposed in none of the Nb–Ni pairs at 2.77 Å and 1/4 of Nb–Nb at 2.94 Å) lies 14.0 meV per Nb or Ni atom higher. The list leaves out further states, from +20 up."]}}